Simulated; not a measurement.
{"formula": "K2Mg(SeO3)2", "space_group": "R-3m", "property": "relaxed structure and formation energy", "method": {"name": "r²SCAN", "program": "dft", "known_error": "On oxides and halides in our tests, it missed measured formation enthalpies by 0.07 eV per atom and volumes by 1% on average. Its competing phases and elements may have used any of our builds. Put on one zero, their energies agreed within 0.13 meV per atom in nine of ten, but about one magnetic run in fifty ended in another state."}, "notes": ["A learned potential took the relaxation's first steps, and DFT finished it. No distortion of lower symmetry was looked for, except any that an order of spins or orbitals brings, so the crystal may be unstable against one.", "The hull is built from a list of measured and predicted phases of these elements, in the same method. Most of those were relaxed by a learned potential and then loosely by DFT, which in a few left the potential's cell as it was.", "The formation energy is relative to bcc K, hcp Mg, trigonal Se and O₂ molecules.", "Our list of phases has no other structure of this formula, so none was compared.", "The gap in r²SCAN is typically 20 to 30% too narrow, by our tests."], "structure": {"cell": {"a": 5.533, "c": 18.479}, "sites": [["K", "6c", 0, 0, 0.194], ["Mg", "3a", 0, 0, 0], ["Se", "6c", 0, 0, 0.3682], ["O", "18h", 0.1612, 0.8388, 0.5936]], "relaxed_in": "r²SCAN", "before_relaxation": {"source": "a calculated one, made by putting other elements into a structure from the Materials Project or the Crystallography Open Database and relaxing it with the learned potential PET-OMat", "space_group": "R-3m", "cell": {"a": 5.627, "c": 18.85}, "sites": [["K", "6c", 0, 0, 0.1945], ["Mg", "3a", 0, 0, 0], ["Se", "6c", 0, 0, 0.3682], ["O", "18h", 0.1615, 0.8385, 0.5939]]}}, "values": {"formation_energy_eV_per_atom": -1.716, "energy_above_hull_meV_per_atom": 0, "cohesive_energy_eV_per_atom": 4.04, "band_gap_eV": 5.12, "gap_is_direct": false, "least_direct_gap_eV": 5.14, "density_g_per_cm3": 3.62, "volume_Å3_per_atom": 14.85, "magnetic_order": "none", "dimensions_of_bonding": 3, "is_polar": false, "nearest_neighbours_Å": {"Se–O": 1.7, "Mg–O": 2.13, "K–O": 2.78}, "neighbours": {"K": "9 O (3 at 2.78 and 6 at 3.03 Å) and 1 Se at 3.22 Å [3 more Se at 3.73 Å]", "Mg": "6 O at 2.13 Å [MgO₆ octahedron, angles 84 to 96°]", "Se": "3 O at 1.70 Å and 1 K at 3.22 Å", "O": "1 Se at 1.70 Å, 1 Mg at 2.13 Å and 3 K (1 at 2.78 and 2 at 3.03 Å)"}, "shortest_distances_of_other_pairs_Å": {"K–K": 3.35, "K–Mg": 3.58}, "lowest_mixture_of_other_formulas": [{"formula": "K2Mg2(SeO3)3", "space_group": "P6_3mc", "share_of_atoms": 0.727, "formation_energy_eV_per_atom": -1.741, "structure_is_by_analogy": true}, {"formula": "K2SeO3", "space_group": "P-3", "share_of_atoms": 0.273, "formation_energy_eV_per_atom": -1.605, "structure_is_by_analogy": true}], "energy_above_that_mixture_meV_per_atom": -12}, "notes_on_the_results": {"notes": ["Through its 6 O, Mg shares corners with 6 Se. Through its 3 O, Se shares corners with 3 Mg. That count leaves out K.", "The relaxed crystal is itself among the listed phases, one from OQMD.", "No moments survive from a start with parallel spins.", "The band gap is indirect, from a point near k = (0.19, 0.41, 1) to a point near k = (0.32, 0.32, 0). At their nearest, the two edges' k-points lie 0.20 Å⁻¹ apart. The least direct gap lies at a point near k = (0.34, 0.34, 0). Here k is in the reciprocal axes of the conventional cell."]}, "run_times": {"relaxation_and_ground_state": ["The learned potential PET-MAD, first guess at the structure, which DFT may not use (11 atoms): 13 s on 4 vCPUs (Intel Xeon).", "r²SCAN single point, 2 runs (11 atoms): 5 s (4×4×4 k-mesh, spin-polarised) and 7 s (245 k-points) on 4 vCPUs (AMD EPYC).", "r²SCAN relaxation (11 atoms, 4×4×4 k-mesh, 6 steps): 6 s on 4 vCPUs (AMD EPYC).", "r²SCAN single point with band energies, 3 runs (11 atoms, 4×4×4 k-mesh): from 6 s (bands at 52 k-points) to 11 s (bands at 44 k-points) on 4 vCPUs, summing to 26 s.", "Together these used 3.8 vCPU-minutes."]}}